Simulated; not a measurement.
{"formula": "Mo2Co21B6", "space_group": "Fm-3m", "property": "Bader charges", "method": {"name": "r²SCAN, with Bader's analysis of the density", "program": "our DFT code", "known_error": "In our tests on over 100 crystals, our DFT code's and VASP's mean charges of an element differed by 0.01 e in the median, and by about 0.3 e at most, in perchlorates, where our DFT code's match a calculation with all the electrons."}, "notes": ["Sites are numbered by element in the order of the structure's list, and are given only where an element's atoms differ by 0.05 e or more.", "A Bader charge is not an oxidation state: in a salt it's usually smaller, and in an alloy it also counts how the atoms share the space.", "Our own script averages the atoms' charges, and gives any maximum of the density on a bond between two like atoms of a non-metal or metalloid to those atoms.", "Electrons between the atoms, as in an electride, count as an atom's unless the density has a maximum there.", "The remaining notes are on the crystal's structure and ground state.", "r²SCAN puts the magnetic metals Cr, Fe and Co too low in energy beside many of their compounds, so one that has been made can seem unstable, most of all where that element is among its competing phases.", "r²SCAN can give a metal moments that are too large, or that the real one lacks, and can choose the wrong order."], "values": {"mean_charges_e": {"Mo": 0.81, "Co": 0.05, "B": -0.45}, "charges_of_unlike_sites_e": {"Co1": 0.3, "Co2": -0.01, "Co3": 0.07}, "mean_basin_volumes_Å3": {"Mo": 13.2, "Co": 10.1, "B": 7.3}}, "structure": {"cell": {"a": 10.407}, "sites": [["Mo", "8c", 0.25, 0.25, 0.25], ["Co", "4a", 0, 0, 0], ["Co", "32f", 0.3819, 0.3819, 0.3819], ["Co", "48h", 0, 0.1712, 0.1712], ["B", "24e", 0.2749, 0, 0]], "relaxed_in": "r²SCAN", "starting_structure": "a calculated one from the Materials Project"}, "ground_state": {"method": "r²SCAN", "program": "our DFT code", "energy_above_hull_meV_per_atom": 31, "magnetic_order": "ferromagnetic"}, "run_times": {"this_property": ["Our DFT code, r²SCAN single point with Bader charges (29 atoms, 7×7×7 k-mesh, spin-polarised): 2.0 min on 16 vCPUs (AMD EPYC)."]}}